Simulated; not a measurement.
{"formula": "Cu4CdZnSn2S8", "space_group": "P-42m", "property": "point defect", "of": {"defect": "Zn vacancy"}, "method": {"name": "r²SCAN supercell at one k-point, searched from several starting structures in PBEsol, corrected for its size, and set against HSE06's band edges", "program": "VASP 6.6.1, with our DFT code for the band edges and the permittivity, and pydefect 0.10.1 for the correction"}, "notes": ["Charges from +2 to −2 were calculated, in a supercell of 64 atoms whose images lie 11.0 Å apart. There, at one mean-value k-point, away from Γ, VASP relaxed 15 defect structures with PBEsol, and then, with r²SCAN, the best at each charge that the defect held. A relaxation stops, often at its first step in the second functional, once it is predicted to gain under 4 meV more in the first or 8 meV in the second, and that gain is counted. One that runs out of steps may have up to 50 meV left. The size correction (after Kumagai and Oba) uses a static permittivity of 11.0 to 11.5 by axis, from our DFT code's perturbation theory with r²SCAN. That functional gives this crystal a direct gap of only 0.31 eV, so the permittivity is a rough one, from a coarse k-mesh that avoids the points of high symmetry.", "At a charge of 0 or above, the vacancy's holes can bond the anions around it in many ways. So further starting structures brought those anions together, or moved one towards the empty site. The most promising new structures, if any, were also relaxed in r²SCAN, and count where it finds them clearly lower. A still lower one isn't ruled out.", "The remaining notes are on the crystal's structure and ground state.", "r²SCAN puts Cu's and Ag's filled d levels too high, so such a compound's gap is typically 0.6 to 1.1 eV too narrow, and can close."], "caution": "Some of these results are doubtful; see the notes after them.", "values": {"host_band_gap_eV": 1.14, "stable_charges": [-1, -2], "further_charges_may_be_stable": true, "transition_levels": [{"charges": "-1/-2", "above_valence_band_eV": null, "below_conduction_band_eV": null}], "formation_energy_with_fermi_level_at_valence_band_top_eV": {"0": 2.22, "-1": null, "-2": 2.5}, "formation_energy_with_fermi_level_in_mid_gap_eV": 1.36, "growth_for_these_energies": {"favours_the_defect": "most", "chemical_potentials_from_elements_at_0_K_eV": {"Zn": -1.42}, "in_equilibrium_with": ["the phases into which the crystal would decompose, in its place", "solid CdS from the Materials Project", "solid SnS from the Materials Project", "solid ZnS from the Materials Project", "solid Cu₃SnS₄ from Alexandria", "solid Cu₂CdSn₃S₈ from the Materials Project"]}, "opposite_growth": {"chemical_potentials_from_elements_at_0_K_eV": {"Zn": -1.13}, "in_equilibrium_with": ["the phases into which the crystal would decompose, in its place", "elemental Cu", "solid SnS from the Materials Project", "solid ZnS from the Materials Project", "solid Cu₃SnS₄ from Alexandria"], "adds_to_formation_energy_eV": 0.29}}, "structure": {"cell": {"a": 5.488, "c": 10.894}, "sites": [["Cu", "4m", 0, 0.5, 0.256], ["Cd", "1a", 0, 0, 0], ["Zn", "1b", 0.5, 0.5, 0.5], ["Sn", "1c", 0, 0, 0.5], ["Sn", "1d", 0.5, 0.5, 0], ["S", "4n", 0.2569, 0.2569, 0.142], ["S", "4n", 0.2558, 0.2558, 0.6303]], "relaxed_in": "r²SCAN", "starting_structure": "a calculated one from the Materials Project"}, "ground_state": {"method": "r²SCAN", "program": "our DFT code", "energy_above_hull_meV_per_atom": 10, "magnetic_order": "none"}, "notes_on_the_results": {"notes": ["Aligned by the mean electrostatic potential, HSE06's valence-band top lies 0.68 eV below r²SCAN's, and its conduction-band bottom 0.12 eV above r²SCAN's, whose gap is 0.33 eV with the supercell's settings. These values leave out spin–orbit coupling, which narrows the ground state's gap by 0.02 eV. Unless it is said below, a deep level stays put while those edges move, so its depth changes by that edge's shift.", "The level (−1/−2) isn't settled: at a charge of −1, no state was found that holds its hole, but with a calculated band mass of 0.61 free-electron masses that would be bound too tightly for a hydrogen-like model. Whatever that state's energy, the charges 0 and −2 cross 0.14 eV above the valence-band top and 1.00 eV below the conduction-band bottom.", "At a charge of −2, its 4 nearest S (at first 2.37 Å away) move by under 0.05 Å on average. At a charge of 0, its 4 nearest S (at first 2.37 Å away) move by up to 0.6 Å inwards, and two S have formed a bond of 2.13 Å.", "These energies put the crystal 10 meV per atom above its competing phases of other formulas, which is within the functional's error, so it is taken as level with them, which narrows the chemical potentials' range or fixes them.", "These further numbers aren't settled. With a calculated band mass of 0.61 free-electron masses, a hydrogen-like model would bind the hole at a charge of −1 by roughly 0.26 eV, though it doesn't hold for so tight an orbit.", "Whether a charge more positive than −1 is stable isn't known, since that turns on an energy that this method can't give.", "These numbers aren't settled, and are only for information. With the Fermi level at the valence-band top, the formation energy came out at 2.25 eV or less at a charge of −1. A bound isn't a run's energy, but that of the next charge with a weakly bound carrier added."], "on_the_method": {"known_error": "This sort of defect wasn't checked systematically, but donors' levels deeper than 0.1 eV were 0.4 eV from measured ones on average, and anion vacancies' 0.6 eV; formation energies were 0.5 eV off for Schottky and Frenkel pairs, nearly all in halides, and a like calculation of neutral oxygen vacancies was 0.8 eV off."}}, "run_times": {"this_property": ["Our DFT code, r²SCAN single point (16 atoms, 36 k-points): 11 s on 4 vCPUs (Intel Xeon).", "Our DFT code, HSE06 single point with band energies (16 atoms, 75 k-points, bands at 4 k-points): 4.2 min on 16 vCPUs (Intel Xeon).", "Our DFT code, r²SCAN single point with band energies (16 atoms, 64 k-points, bands at 4 k-points): 12 s on 4 vCPUs (Intel Xeon).", "Our DFT code, r²SCAN DFPT permittivity and Born charges with their ground state (16 atoms, 32 k-points): 3.0 min on 16 vCPUs (Intel Xeon).", "Our DFT code, r²SCAN DFPT Γ-point phonons with their ground state (16 atoms, 32 k-points): 17 min on 16 vCPUs (Intel Xeon).", "pydefect, finite-size charge corrections, 11 runs: 2 to 4 s each on 4 vCPUs (AMD EPYC), summing to 33 s.", "Its runs, timed or not, include those on the perfect crystal, and any on an element, but not those behind its hull of competing phases."]}}